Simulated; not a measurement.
{"formula": "In2HfF6", "space_group": "P-3m1", "property": "spin–orbit splittings at the band edges", "method": {"name": "r²SCAN with spin–orbit coupling", "program": "dft", "known_error": "In our tests on 11 semiconductors with no atom heavier than tellurium, r²SCAN's split-off energies were typically 5% under the measured ones (in Carrier and Wei, arXiv:cond-mat/0403409), while its gaps are usually too narrow, and its spin splittings have had only one test against measurement (Sakano et al., arXiv:1205.3005)."}, "notes": ["The bands, and so the gap, were made self-consistent with spin–orbit coupling, with no atom moved.", "The crystal has an inversion, which with time reversal keeps every level twofold, so no band's spins are split."], "caution": "The crystal's structure or ground state is in some doubt; see the notes after the results.", "values": {"r²SCAN_gap_without_the_coupling_eV": 1.1, "r²SCAN_gap_with_the_coupling_eV": 1.09, "valence_top_at": "Γ", "conduction_bottom_at": "K", "valence_spin_splitting_meV": 0, "valence_spin_splitting_coefficient_α_eV_Å": 0, "conduction_spin_splitting_meV": 0, "conduction_spin_splitting_coefficient_α_eV_Å": 0}, "structure": {"cell": {"a": 5.722, "c": 6.369}, "sites": [["In", "2d", "1/3", "2/3", 0.4284], ["Hf", "1a", 0, 0, 0], ["F", "6i", 0.1637, 0.8363, 0.1833]], "relaxed_in": "r²SCAN+rVV10", "starting_structure": "a calculated one, made by putting other elements into a structure from the Materials Project or the Crystallography Open Database and relaxing it with the learned potential PET-OMat"}, "ground_state": {"method": "r²SCAN+rVV10", "program": "dft", "energy_above_hull_meV_per_atom": 66, "magnetic_order": "none"}, "notes_on_the_results": {"notes": ["Without the coupling, neither edge is a threefold level that lies clear of the other bands, so no split-off energy is given.", "The remaining notes are on the crystal's structure and ground state.", "At its size, the gap in r²SCAN+rVV10 is typically 20 to 40% too narrow, by our tests, and can be under half the real one."]}, "run_times": {"this_property": ["r²SCAN single point, 2 runs (9 atoms): 5 s (4×4×4 k-mesh) and 7 s (288 k-points) on 4 vCPUs (AMD EPYC).", "r²SCAN single point with band energies, 2 runs (9 atoms, 4×4×4 k-mesh): 7 s (bands at 16 k-points) and 11 s (bands at 76 k-points) on 4 vCPUs (AMD EPYC).", "r²SCAN+SOC single point with band energies (9 atoms, 4×4×4 k-mesh, with a search for the band edges over many further k-points): 8 s on 16 vCPUs (AMD EPYC).", "Together these used 4.1 vCPU-minutes."]}}